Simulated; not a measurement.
{"material": "amorphous AlBO₃ on 4H-SiC", "family": "amorphous insulators on GaN and silicon carbide", "design": {"channel": "4H-SiC", "host": "Al", "guest": "B", "share": 0.5, "nitrogen": 0}, "what": "one periodic stack of amorphous AlBO₃ and 4H-SiC(0001), with two interfaces", "formula": "Al24B24C120H24O84Si120", "method": "Quenched from the melt with the learned potential PET-MAD, and partly relaxed in r²SCAN with the channel's inner planes held. The barriers use this stack's line-up, HSE06 edges for the channel, and dielectric-dependent PBE0 edges for the vibrating glass. The channel is two mirrored halves, whose backs are capped with hydrogen and face each other across a gap.", "check_against_measurements": {"summary": "Barriers for holes were compared with 18 photoemission values from three groups, mostly of simple oxides on GaN. A change of insulator within one group's values was 0.63 eV off, against 1.03 eV for predicting no change, but among the metal oxides alone it was hardly better than predicting no change. Barriers for electrons failed the same check (1.6 eV off, no better than no change), and oxynitrides, the interface's own dipole and the other properties are unchecked.", "properties": {"barrier for holes": {"bar": "missed, with an error in a change of 0.63 eV, where 0.5 was allowed and predicting no change gives 1.03", "least_change_taken_as_resolved": "0.65 eV"}}, "failed": {"barrier for electrons": "an error in a change of 1.63 eV, against a bar of 0.50 and 1.60 for predicting no change"}}, "known_limit": "Against 12 measured cases on GaN and SiC, ten of this method's conduction edges were within about 0.8 eV, as often high as low. MgO's was about 3 eV too low, and that of an oxide of Al and Ti 1.5 eV too high. So a change in the barrier for electrons between insulators was no better than predicting none.", "caveats": ["By our own rule, a cell is partly crystallised if its cations' strongest Bragg peak is over half a perfect crystal's. Glassy ones have 0.15 to 0.4 of it, and some lie between.", "The hybrid's gaps of these glasses can miss those of real films by about 2 eV either way. Silica's is 9.9 eV against a measured 8.9 (Afanas'ev and Stesmans, 2000), and MgO's barriers on GaN are 2.3 eV for holes and 0.1 for electrons, against a measured 1.2 and 2.8 (Supardan and colleagues, 2019)."], "against_photoemission": "This very pair wasn't compared. In the check's Al₂O₃ on 4H-SiC, the insulator's conduction edge over the channel's valence edge is 0.82 eV below one group's measured value, and the barrier for holes is 0.71 eV above one group's measured value. In the check's Al₂Hf₂O₇ on 4H-SiC, the insulator's conduction edge over the channel's valence edge is 0.24 eV below one group's measured value, and the barrier for holes is 1.01 eV above one group's measured value. This design may miss by another amount.", "quench_ps": 14.1, "partly_crystallised": false, "strongest_bragg_peak_of_the_cations": 0.151, "barriers_ev": {"electrons": 2.412, "holes": 2.936}, "r2scan_gap_at_one_k_point_ev": 2.354, "largest_force_left_ev_angstrom": 0.05, "structure_from_learned_potential": {"lattice_angstrom": [[9.228, 5.328, 0.0], [-9.228, 5.328, 0.0], [0.0, 0.0, 46.596]], "sites_fractional": [["Si", 0.9978, 0.4998, 0.5866], ["Si", 0.1667, 0.8348, 0.5885], ["Si", 0.0005, 0.0049, 0.5876], ["Si", 0.1721, 0.336, 0.5867], ["Si", 0.3299, 0.6659, 0.5867], ["Si", 0.3387, 0.1703, 0.5895], ["Si", 0.5045, 0.5107, 0.5872], ["Si", 0.6689, 0.8393, 0.5875], ["Si", 0.4953, 0.9963, 0.5897], ["Si", 0.6724, 0.3403, 0.5875], ["Si", 0.8352, 0.672, 0.5858], ["Si", 0.832, 0.1682, 0.5893], ["C", 0.1644, 0.6667, 0.5741], ["C", 0.3336, 0.0023, 0.575], ["C", 0.171, 0.1693, 0.5746], ["C", 0.3346, 0.5024, 0.5738], ["C", 0.4986, 0.8332, 0.5745], ["C", 0.5038, 0.3399, 0.5758], ["C", 0.6695, 0.6724, 0.5735], ["C", 0.834, 0.0053, 0.5744], ["C", 0.6649, 0.1671, 0.5762], ["C", 0.8353, 0.5044, 0.573], ["C", 0.0022, 0.8382, 0.5747], ["C", 0.0011, 0.3331, 0.5752], ["Si", 0.1662, 0.6669, 0.5338], ["Si", 0.3334, 0.0005, 0.5346], ["Si", 0.1677, 0.1668, 0.5341], ["Si", 0.3335, 0.5004, 0.5335], ["Si", 0.4996, 0.8335, 0.5341], ["Si", 0.5005, 0.3342, 0.5345], ["Si", 0.6669, 0.6675, 0.5335], ["Si", 0.8333, 0.0013, 0.5341], ["Si", 0.6659, 0.166, 0.5348], ["Si", 0.8336, 0.5008, 0.5333], ["Si", 0.0008, 0.8345, 0.5341], ["Si", 0.9999, 0.3326, 0.5341], ["C", 0.1667, 0.5, 0.5207], ["C", 0.3333, 0.8333, 0.5207], ["C", 0.1667, 1.0, 0.5207], ["C", 0.3333, 0.3333, 0.5207], ["C", 0.5, 0.6667, 0.5207], ["C", 0.5, 0.1667, 0.5207], ["C", 0.6667, 0.5, 0.5207], ["C", 0.8333, 0.8333, 0.5207], ["C", 0.6667, 1.0, 0.5207], ["C", 0.8333, 0.3333, 0.5207], ["C", 0.0, 0.6667, 0.5207], ["C", 0.0, 0.1667, 0.5207], ["Si", 0.1667, 0.5, 0.48], ["Si", 0.3333, 0.8333, 0.48], ["Si", 0.1667, 1.0, 0.48], ["Si", 0.3333, 0.3333, 0.48], ["Si", 0.5, 0.6667, 0.48], ["Si", 0.5, 0.1667, 0.48], ["Si", 0.6667, 0.5, 0.48], ["Si", 0.8333, 0.8333, 0.48], ["Si", 0.6667, 1.0, 0.48], ["Si", 0.8333, 0.3333, 0.48], ["Si", 0.0, 0.6667, 0.48], ["Si", 0.0, 0.1667, 0.48], ["C", 0.1667, 0.6667, 0.4665], ["C", 0.3333, 0.0, 0.4665], ["C", 0.1667, 0.1667, 0.4665], ["C", 0.3333, 0.5, 0.4665], ["C", 0.5, 0.8333, 0.4665], ["C", 0.5, 0.3333, 0.4665], ["C", 0.6667, 0.6667, 0.4665], ["C", 0.8333, 0.0, 0.4665], ["C", 0.6667, 0.1667, 0.4665], ["C", 0.8333, 0.5, 0.4665], ["C", 0.0, 0.8333, 0.4665], ["C", 0.0, 0.3333, 0.4665], ["Si", 0.1667, 0.6667, 0.426], ["Si", 0.3333, 0.0, 0.426], ["Si", 0.1667, 0.1667, 0.426], ["Si", 0.3333, 0.5, 0.426], ["Si", 0.5, 0.8333, 0.426], ["Si", 0.5, 0.3333, 0.426], ["Si", 0.6667, 0.6667, 0.426], ["Si", 0.8333, 0.0, 0.426], ["Si", 0.6667, 0.1667, 0.426], ["Si", 0.8333, 0.5, 0.426], ["Si", 0.0, 0.8333, 0.426], ["Si", 0.0, 0.3333, 0.426], ["C", 1.0, 0.5, 0.4126], ["C", 0.1667, 0.8333, 0.4126], ["C", 0.0, 0.0, 0.4126], ["C", 0.1667, 0.3333, 0.4126], ["C", 0.3333, 0.6667, 0.4126], ["C", 0.3333, 0.1667, 0.4126], ["C", 0.5, 0.5, 0.4126], ["C", 0.6667, 0.8333, 0.4126], ["C", 0.5, 1.0, 0.4126], ["C", 0.6667, 0.3333, 0.4126], ["C", 0.8333, 0.6667, 0.4126], ["C", 0.8333, 0.1667, 0.4126], ["Si", 1.0, 0.5, 0.372], ["Si", 0.1667, 0.8333, 0.372], ["Si", 0.0, 0.0, 0.372], ["Si", 0.1667, 0.3333, 0.372], ["Si", 0.3333, 0.6667, 0.372], ["Si", 0.3333, 0.1667, 0.372], ["Si", 0.5, 0.5, 0.372], ["Si", 0.6667, 0.8333, 0.372], ["Si", 0.5, 1.0, 0.372], ["Si", 0.6667, 0.3333, 0.372], ["Si", 0.8333, 0.6667, 0.372], ["Si", 0.8333, 0.1667, 0.372], ["C", 0.1667, 0.6667, 0.3584], ["C", 0.3333, 0.0, 0.3584], ["C", 0.1667, 0.1667, 0.3584], ["C", 0.3333, 0.5, 0.3584], ["C", 0.5, 0.8333, 0.3584], ["C", 0.5, 0.3333, 0.3584], ["C", 0.6667, 0.6667, 0.3584], ["C", 0.8333, 0.0, 0.3584], ["C", 0.6667, 0.1667, 0.3584], ["C", 0.8333, 0.5, 0.3584], ["C", 0.0, 0.8333, 0.3584], ["C", 0.0, 0.3333, 0.3584], ["H", 0.1667, 0.6667, 0.3355], ["H", 0.3333, 0.0, 0.3355], ["H", 0.1667, 0.1667, 0.3355], ["H", 0.3333, 0.5, 0.3355], ["H", 0.5, 0.8333, 0.3355], ["H", 0.5, 0.3333, 0.3355], ["H", 0.6667, 0.6667, 0.3355], ["H", 0.8333, 0.0, 0.3355], ["H", 0.6667, 0.1667, 0.3355], ["H", 0.8333, 0.5, 0.3355], ["H", 0.0, 0.8333, 0.3355], ["H", 0.0, 0.3333, 0.3355], ["Si", 0.0027, 0.4989, 0.0006], ["Si", 0.1719, 0.8379, 0.0014], ["Si", 0.0051, 0.003, 0.9999], ["Si", 0.1651, 0.3397, 0.0004], ["Si", 0.3363, 0.6744, 0.0001], ["Si", 0.3347, 0.1697, 0.0005], ["Si", 0.4997, 0.5095, 0.9991], ["Si", 0.6744, 0.8441, 0.9997], ["Si", 0.5009, 0.005, 0.001], ["Si", 0.6654, 0.3385, 0.9972], ["Si", 0.8417, 0.672, 0.0001], ["Si", 0.833, 0.1636, 0.9994], ["C", 0.1678, 0.669, 0.0138], ["C", 0.3346, 0.0042, 0.0149], ["C", 0.1688, 0.1727, 0.0129], ["C", 0.3331, 0.5052, 0.0135], ["C", 0.5043, 0.8377, 0.0135], ["C", 0.5011, 0.34, 0.0123], ["C", 0.6716, 0.6726, 0.012], ["C", 0.8392, 0.0035, 0.0142], ["C", 0.6697, 0.1731, 0.0123], ["C", 0.8346, 0.5013, 0.0122], ["C", 0.0043, 0.8371, 0.0142], ["C", 0.9973, 0.3317, 0.0141], ["Si", 0.1669, 0.667, 0.0542], ["Si", 0.3334, 0.0007, 0.0546], ["Si", 0.1668, 0.1677, 0.0538], ["Si", 0.3333, 0.5008, 0.054], ["Si", 0.5009, 0.8339, 0.054], ["Si", 0.5005, 0.3347, 0.0534], ["Si", 0.6675, 0.6678, 0.0534], ["Si", 0.8344, 0.0006, 0.0542], ["Si", 0.6676, 0.1685, 0.0534], ["Si", 0.8331, 0.4996, 0.0535], ["Si", 0.0005, 0.8339, 0.0544], ["Si", 0.999, 0.3324, 0.0542], ["C", 0.1667, 0.5, 0.0674], ["C", 0.3333, 0.8333, 0.0674], ["C", 0.1667, 1.0, 0.0674], ["C", 0.3333, 0.3333, 0.0674], ["C", 0.5, 0.6667, 0.0674], ["C", 0.5, 0.1667, 0.0674], ["C", 0.6667, 0.5, 0.0674], ["C", 0.8333, 0.8333, 0.0674], ["C", 0.6667, 1.0, 0.0674], ["C", 0.8333, 0.3333, 0.0674], ["C", 0.0, 0.6667, 0.0674], ["C", 0.0, 0.1667, 0.0674], ["Si", 0.1667, 0.5, 0.1081], ["Si", 0.3333, 0.8333, 0.1081], ["Si", 0.1667, 1.0, 0.1081], ["Si", 0.3333, 0.3333, 0.1081], ["Si", 0.5, 0.6667, 0.1081], ["Si", 0.5, 0.1667, 0.1081], ["Si", 0.6667, 0.5, 0.1081], ["Si", 0.8333, 0.8333, 0.1081], ["Si", 0.6667, 1.0, 0.1081], ["Si", 0.8333, 0.3333, 0.1081], ["Si", 0.0, 0.6667, 0.1081], ["Si", 0.0, 0.1667, 0.1081], ["C", 0.1667, 0.6667, 0.1216], ["C", 0.3333, 0.0, 0.1216], ["C", 0.1667, 0.1667, 0.1216], ["C", 0.3333, 0.5, 0.1216], ["C", 0.5, 0.8333, 0.1216], ["C", 0.5, 0.3333, 0.1216], ["C", 0.6667, 0.6667, 0.1216], ["C", 0.8333, 0.0, 0.1216], ["C", 0.6667, 0.1667, 0.1216], ["C", 0.8333, 0.5, 0.1216], ["C", 0.0, 0.8333, 0.1216], ["C", 0.0, 0.3333, 0.1216], ["Si", 0.1667, 0.6667, 0.1621], ["Si", 0.3333, 0.0, 0.1621], ["Si", 0.1667, 0.1667, 0.1621], ["Si", 0.3333, 0.5, 0.1621], ["Si", 0.5, 0.8333, 0.1621], ["Si", 0.5, 0.3333, 0.1621], ["Si", 0.6667, 0.6667, 0.1621], ["Si", 0.8333, 0.0, 0.1621], ["Si", 0.6667, 0.1667, 0.1621], ["Si", 0.8333, 0.5, 0.1621], ["Si", 0.0, 0.8333, 0.1621], ["Si", 0.0, 0.3333, 0.1621], ["C", 1.0, 0.5, 0.1755], ["C", 0.1667, 0.8333, 0.1755], ["C", 0.0, 0.0, 0.1755], ["C", 0.1667, 0.3333, 0.1755], ["C", 0.3333, 0.6667, 0.1755], ["C", 0.3333, 0.1667, 0.1755], ["C", 0.5, 0.5, 0.1755], ["C", 0.6667, 0.8333, 0.1755], ["C", 0.5, 1.0, 0.1755], ["C", 0.6667, 0.3333, 0.1755], ["C", 0.8333, 0.6667, 0.1755], ["C", 0.8333, 0.1667, 0.1755], ["Si", 1.0, 0.5, 0.2161], ["Si", 0.1667, 0.8333, 0.2161], ["Si", 0.0, 0.0, 0.2161], ["Si", 0.1667, 0.3333, 0.2161], ["Si", 0.3333, 0.6667, 0.2161], ["Si", 0.3333, 0.1667, 0.2161], ["Si", 0.5, 0.5, 0.2161], ["Si", 0.6667, 0.8333, 0.2161], ["Si", 0.5, 1.0, 0.2161], ["Si", 0.6667, 0.3333, 0.2161], ["Si", 0.8333, 0.6667, 0.2161], ["Si", 0.8333, 0.1667, 0.2161], ["C", 0.1667, 0.6667, 0.2297], ["C", 0.3333, 0.0, 0.2297], ["C", 0.1667, 0.1667, 0.2297], ["C", 0.3333, 0.5, 0.2297], ["C", 0.5, 0.8333, 0.2297], ["C", 0.5, 0.3333, 0.2297], ["C", 0.6667, 0.6667, 0.2297], ["C", 0.8333, 0.0, 0.2297], ["C", 0.6667, 0.1667, 0.2297], ["C", 0.8333, 0.5, 0.2297], ["C", 0.0, 0.8333, 0.2297], ["C", 0.0, 0.3333, 0.2297], ["H", 0.1667, 0.6667, 0.2526], ["H", 0.3333, 0.0, 0.2526], ["H", 0.1667, 0.1667, 0.2526], ["H", 0.3333, 0.5, 0.2526], ["H", 0.5, 0.8333, 0.2526], ["H", 0.5, 0.3333, 0.2526], ["H", 0.6667, 0.6667, 0.2526], ["H", 0.8333, 0.0, 0.2526], ["H", 0.6667, 0.1667, 0.2526], ["H", 0.8333, 0.5, 0.2526], ["H", 0.0, 0.8333, 0.2526], ["H", 0.0, 0.3333, 0.2526], ["O", 0.8624, 0.6698, 0.8686], ["O", 0.154, 0.3544, 0.9651], ["O", 0.0291, 0.93, 0.7982], ["O", 0.1145, 0.4694, 0.8588], ["O", 0.7535, 0.6953, 0.6662], ["O", 0.8521, 0.5395, 0.6576], ["O", 0.4849, 0.1036, 0.9161], ["Al", 0.6138, 0.7054, 0.6454], ["Al", 0.915, 0.0452, 0.8904], ["O", 0.6926, 0.5325, 0.7559], ["Al", 0.7402, 0.4843, 0.8721], ["O", 0.5321, 0.5915, 0.8017], ["Al", 0.0371, 0.8605, 0.946], ["O", 0.9615, 0.2243, 0.8781], ["O", 0.462, 0.6676, 0.6655], ["O", 0.0001, 0.0214, 0.6219], ["Al", 0.4306, 0.9472, 0.8914], ["O", 0.104, 0.2529, 0.7695], ["O", 0.5637, 0.9636, 0.8696], ["B", 0.6842, 0.2373, 0.8413], ["B", 0.054, 0.2786, 0.7919], ["Al", 0.6388, 0.6397, 0.7728], ["B", 0.5815, 0.0019, 0.7268], ["B", 0.0852, 0.354, 0.6851], ["O", 0.6758, 0.846, 0.622], ["O", 0.1057, 0.4519, 0.9231], ["O", 0.377, 0.3492, 0.8174], ["B", 0.9279, 0.9199, 0.7112], ["O", 0.2599, 0.0539, 0.8193], ["O", 0.2075, 0.8524, 0.7276], ["O", 0.7068, 0.3692, 0.6223], ["O", 0.0312, 0.9366, 0.6934], ["O", 0.8163, 0.6067, 0.7107], ["O", 0.1724, 0.8213, 0.623], ["Al", 0.0959, 0.1986, 0.7336], ["B", 0.2496, 0.4889, 0.8539], ["Al", 0.7859, 0.5838, 0.933], ["B", 0.9315, 0.7774, 0.8869], ["Al", 0.1197, 0.3483, 0.8966], ["O", 0.8192, 0.9975, 0.9227], ["O", 0.7321, 0.4302, 0.9097], ["O", 0.2964, 0.0479, 0.6829], ["B", 0.5118, 0.4336, 0.6848], ["O", 0.1914, 0.4815, 0.6726], ["O", 0.3289, 0.5371, 0.83], ["Al", 0.7523, 0.9003, 0.7443], ["B", 0.8419, 0.4571, 0.6339], ["O", 0.4615, 0.6711, 0.9263], ["Al", 0.3193, 0.8182, 0.6388], ["O", 0.874, 0.6851, 0.965], ["O", 0.1216, 0.194, 0.9116], ["O", 0.5023, 0.5451, 0.6221], ["O", 0.2148, 0.1508, 0.7197], ["Al", 0.4069, 0.3607, 0.8839], ["B", 0.8221, 0.6423, 0.6488], ["Al", 0.0746, 0.173, 0.6425], ["O", 0.5779, 0.555, 0.7008], ["O", 0.0016, 0.9281, 0.8812], ["O", 0.489, 0.5328, 0.9649], ["O", 0.7061, 0.0364, 0.739], ["B", 0.455, 0.7302, 0.736], ["O", 0.3301, 0.1585, 0.9655], ["O", 0.0175, 0.9947, 0.9649], ["O", 0.9689, 0.4812, 0.6217], ["B", 0.9471, 0.8538, 0.776], ["O", 0.1898, 0.3415, 0.6229], ["Al", 0.394, 0.2127, 0.8338], ["O", 0.4736, 0.9674, 0.6241], ["O", 0.9412, 0.743, 0.9159], ["O", 0.9971, 0.3028, 0.8128], ["B", 0.6945, 0.0142, 0.8583], ["O", 0.7388, 0.372, 0.7276], ["Al", 0.3256, 0.6471, 0.6896], ["O", 0.9853, 0.2486, 0.664], ["B", 0.4181, 0.4903, 0.8168], ["B", 0.1741, 0.07, 0.694], ["Al", 0.6646, 0.2685, 0.6977], ["O", 0.555, 0.2054, 0.8333], ["O", 0.9377, 0.0215, 0.7317], ["O", 0.6481, 0.618, 0.9254], ["O", 0.016, 0.484, 0.9659], ["O", 0.5707, 0.7414, 0.7508], ["O", 0.2955, 0.44, 0.8782], ["B", 0.7838, 0.0037, 0.9497], ["B", 0.8477, 0.2202, 0.6529], ["O", 0.3437, 0.6119, 0.725], ["B", 0.0917, 0.4295, 0.9511], ["O", 0.5639, 0.4317, 0.8648], ["O", 0.1784, 0.8495, 0.9656], ["O", 0.7605, 0.2423, 0.6696], ["O", 0.1758, 0.1621, 0.6694], ["Al", 0.3428, 0.9364, 0.7031], ["O", 0.0735, 0.3199, 0.7122], ["O", 0.3534, 0.1815, 0.624], ["O", 0.8287, 0.136, 0.9643], ["O", 0.3651, 0.8298, 0.9235], ["O", 0.8289, 0.6801, 0.6208], ["O", 0.542, 0.319, 0.6817], ["O", 0.464, 0.8606, 0.7266], ["O", 0.0011, 0.8145, 0.7533], ["O", 0.3974, 0.3996, 0.6667], ["Al", 0.333, 0.5018, 0.644], ["O", 0.3125, 0.653, 0.6224], ["O", 0.3131, 0.7983, 0.6768], ["O", 0.786, 0.9662, 0.8624], ["O", 0.3072, 0.185, 0.8687], ["O", 0.3303, 0.688, 0.9655], ["O", 0.4184, 0.3165, 0.9202], ["O", 0.2334, 0.9347, 0.7754], ["Al", 0.3626, 0.2095, 0.6607], ["O", 0.802, 0.8223, 0.774], ["B", 0.5359, 0.6107, 0.9393], ["Al", 0.9394, 0.3163, 0.849], ["Al", 0.2424, 0.1838, 0.9352], ["B", 0.7504, 0.5032, 0.7326], ["O", 0.4878, 0.0076, 0.9671], ["Al", 0.198, 0.0096, 0.8829], ["B", 0.7319, 0.6587, 0.6998], ["O", 0.7987, 0.3755, 0.8513], ["O", 0.2718, 0.9059, 0.8748], ["B", 0.3871, 0.73, 0.9384], ["O", 0.5409, 0.0829, 0.7098], ["O", 0.1989, 0.9993, 0.9234], ["O", 0.6937, 0.8733, 0.9648], ["O", 0.7475, 0.1482, 0.8408], ["Al", 0.348, 0.9764, 0.9435], ["Al", 0.5708, 0.2864, 0.9279], ["O", 0.8331, 0.1724, 0.625], ["B", 0.1782, 0.9743, 0.7984], ["O", 0.6587, 0.3553, 0.962], ["O", 0.7787, 0.8103, 0.7113], ["B", 0.151, 0.8675, 0.7518]]}, "structure_after_r2scan": {"lattice_angstrom": [[9.228, 5.328, 0.0], [-9.228, 5.328, 0.0], [0.0, 0.0, 46.596]], "sites_fractional": [["Si", 0.9965, 0.4967, 0.5866], ["Si", 0.1646, 0.8313, 0.5886], ["Si", 0.9979, 0.0009, 0.5875], ["Si", 0.1693, 0.3319, 0.5867], ["Si", 0.3282, 0.6619, 0.5868], ["Si", 0.3356, 0.1657, 0.5894], ["Si", 0.5018, 0.5059, 0.5873], ["Si", 0.6666, 0.8352, 0.588], ["Si", 0.4926, 0.9922, 0.5899], ["Si", 0.6702, 0.3362, 0.5875], ["Si", 0.8333, 0.6686, 0.5862], ["Si", 0.8292, 0.164, 0.589], ["C", 0.1632, 0.6638, 0.5741], ["C", 0.3317, 0.9991, 0.575], ["C", 0.1687, 0.1659, 0.5746], ["C", 0.3325, 0.4986, 0.5739], ["C", 0.4972, 0.83, 0.5747], ["C", 0.5017, 0.3361, 0.576], ["C", 0.6674, 0.6687, 0.5739], ["C", 0.8313, 0.0013, 0.5744], ["C", 0.6626, 0.1636, 0.5763], ["C", 0.8336, 0.5016, 0.5732], ["C", 0.0001, 0.8347, 0.5749], ["C", 0.9992, 0.33, 0.5753], ["Si", 0.1659, 0.6663, 0.5339], ["Si", 0.333, 0.9998, 0.5346], ["Si", 0.1673, 0.1662, 0.5341], ["Si", 0.3332, 0.4998, 0.5336], ["Si", 0.4994, 0.8329, 0.5343], ["Si", 0.5003, 0.3337, 0.5345], ["Si", 0.6666, 0.667, 0.5337], ["Si", 0.8326, 0.0004, 0.5341], ["Si", 0.6653, 0.1652, 0.5347], ["Si", 0.8334, 0.5006, 0.5334], ["Si", 0.0005, 0.8338, 0.5341], ["Si", 0.9996, 0.3321, 0.5341], ["C", 0.1667, 0.5, 0.5207], ["C", 0.3333, 0.8333, 0.5207], ["C", 0.1667, 1.0, 0.5207], ["C", 0.3333, 0.3333, 0.5207], ["C", 0.5, 0.6667, 0.5207], ["C", 0.5, 0.1667, 0.5207], ["C", 0.6667, 0.5, 0.5207], ["C", 0.8333, 0.8333, 0.5207], ["C", 0.6667, 1.0, 0.5207], ["C", 0.8333, 0.3333, 0.5207], ["C", 0.0, 0.6667, 0.5207], ["C", 0.0, 0.1667, 0.5207], ["Si", 0.1667, 0.5, 0.48], ["Si", 0.3333, 0.8333, 0.48], ["Si", 0.1667, 1.0, 0.48], ["Si", 0.3333, 0.3333, 0.48], ["Si", 0.5, 0.6667, 0.48], ["Si", 0.5, 0.1667, 0.48], ["Si", 0.6667, 0.5, 0.48], ["Si", 0.8333, 0.8333, 0.48], ["Si", 0.6667, 1.0, 0.48], ["Si", 0.8333, 0.3333, 0.48], ["Si", 0.0, 0.6667, 0.48], ["Si", 0.0, 0.1667, 0.48], ["C", 0.1667, 0.6667, 0.4665], ["C", 0.3333, 0.0, 0.4665], ["C", 0.1667, 0.1667, 0.4665], ["C", 0.3333, 0.5, 0.4665], ["C", 0.5, 0.8333, 0.4665], ["C", 0.5, 0.3333, 0.4665], ["C", 0.6667, 0.6667, 0.4665], ["C", 0.8333, 0.0, 0.4665], ["C", 0.6667, 0.1667, 0.4665], ["C", 0.8333, 0.5, 0.4665], ["C", 0.0, 0.8333, 0.4665], ["C", 0.0, 0.3333, 0.4665], ["Si", 0.1667, 0.6667, 0.426], ["Si", 0.3333, 0.0, 0.426], ["Si", 0.1667, 0.1667, 0.426], ["Si", 0.3333, 0.5, 0.426], ["Si", 0.5, 0.8333, 0.426], ["Si", 0.5, 0.3333, 0.426], ["Si", 0.6667, 0.6667, 0.426], ["Si", 0.8333, 0.0, 0.426], ["Si", 0.6667, 0.1667, 0.426], ["Si", 0.8333, 0.5, 0.426], ["Si", 0.0, 0.8333, 0.426], ["Si", 0.0, 0.3333, 0.426], ["C", 1.0, 0.5, 0.4126], ["C", 0.1667, 0.8333, 0.4126], ["C", 0.0, 0.0, 0.4126], ["C", 0.1667, 0.3333, 0.4126], ["C", 0.3333, 0.6667, 0.4126], ["C", 0.3333, 0.1667, 0.4126], ["C", 0.5, 0.5, 0.4126], ["C", 0.6667, 0.8333, 0.4126], ["C", 0.5, 1.0, 0.4126], ["C", 0.6667, 0.3333, 0.4126], ["C", 0.8333, 0.6667, 0.4126], ["C", 0.8333, 0.1667, 0.4126], ["Si", 1.0, 0.5, 0.372], ["Si", 0.1667, 0.8333, 0.372], ["Si", 0.0, 0.0, 0.372], ["Si", 0.1667, 0.3333, 0.372], ["Si", 0.3333, 0.6667, 0.372], ["Si", 0.3333, 0.1667, 0.372], ["Si", 0.5, 0.5, 0.372], ["Si", 0.6667, 0.8333, 0.372], ["Si", 0.5, 1.0, 0.372], ["Si", 0.6667, 0.3333, 0.372], ["Si", 0.8333, 0.6667, 0.372], ["Si", 0.8333, 0.1667, 0.372], ["C", 0.1667, 0.6667, 0.3584], ["C", 0.3333, 0.0, 0.3584], ["C", 0.1667, 0.1667, 0.3584], ["C", 0.3333, 0.5, 0.3584], ["C", 0.5, 0.8333, 0.3584], ["C", 0.5, 0.3333, 0.3584], ["C", 0.6667, 0.6667, 0.3584], ["C", 0.8333, 0.0, 0.3584], ["C", 0.6667, 0.1667, 0.3584], ["C", 0.8333, 0.5, 0.3584], ["C", 0.0, 0.8333, 0.3584], ["C", 0.0, 0.3333, 0.3584], ["H", 0.1667, 0.6667, 0.3355], ["H", 0.3333, 0.0, 0.3355], ["H", 0.1667, 0.1667, 0.3355], ["H", 0.3333, 0.5, 0.3355], ["H", 0.5, 0.8333, 0.3355], ["H", 0.5, 0.3333, 0.3355], ["H", 0.6667, 0.6667, 0.3355], ["H", 0.8333, 0.0, 0.3355], ["H", 0.6667, 0.1667, 0.3355], ["H", 0.8333, 0.5, 0.3355], ["H", 0.0, 0.8333, 0.3355], ["H", 0.0, 0.3333, 0.3355], ["Si", 0.0016, 0.4957, 0.0007], ["Si", 0.1699, 0.8333, 0.0018], ["Si", 0.0038, 0.9989, 0.9999], ["Si", 0.1642, 0.3364, 0.0007], ["Si", 0.3353, 0.6702, 0.0006], ["Si", 0.3333, 0.1656, 0.0006], ["Si", 0.498, 0.505, 0.9995], ["Si", 0.672, 0.8398, 0.0002], ["Si", 0.4992, 0.0013, 0.001], ["Si", 0.6647, 0.3366, 0.9974], ["Si", 0.8394, 0.6683, 0.0007], ["Si", 0.8317, 0.1599, 0.9995], ["C", 0.1667, 0.6654, 0.0139], ["C", 0.3333, 0.0008, 0.015], ["C", 0.1677, 0.1694, 0.0127], ["C", 0.3322, 0.5018, 0.0138], ["C", 0.5028, 0.8349, 0.0137], ["C", 0.4998, 0.3363, 0.0123], ["C", 0.6697, 0.6689, 0.0123], ["C", 0.8382, 0.0001, 0.0143], ["C", 0.6684, 0.1703, 0.0121], ["C", 0.8337, 0.4983, 0.0125], ["C", 0.0029, 0.8337, 0.0143], ["C", 0.996, 0.3285, 0.0142], ["Si", 0.1666, 0.6663, 0.0542], ["Si", 0.3331, 0.0001, 0.0546], ["Si", 0.1665, 0.1672, 0.0537], ["Si", 0.333, 0.5002, 0.0541], ["Si", 0.5005, 0.8334, 0.054], ["Si", 0.5001, 0.3338, 0.0534], ["Si", 0.6672, 0.6672, 0.0535], ["Si", 0.8345, 0.0001, 0.0542], ["Si", 0.6674, 0.1681, 0.0533], ["Si", 0.8329, 0.4989, 0.0536], ["Si", 0.0003, 0.8335, 0.0544], ["Si", 0.9987, 0.3317, 0.0542], ["C", 0.1667, 0.5, 0.0674], ["C", 0.3333, 0.8333, 0.0674], ["C", 0.1667, 1.0, 0.0674], ["C", 0.3333, 0.3333, 0.0674], ["C", 0.5, 0.6667, 0.0674], ["C", 0.5, 0.1667, 0.0674], ["C", 0.6667, 0.5, 0.0674], ["C", 0.8333, 0.8333, 0.0674], ["C", 0.6667, 1.0, 0.0674], ["C", 0.8333, 0.3333, 0.0674], ["C", 0.0, 0.6667, 0.0674], ["C", 0.0, 0.1667, 0.0674], ["Si", 0.1667, 0.5, 0.1081], ["Si", 0.3333, 0.8333, 0.1081], ["Si", 0.1667, 1.0, 0.1081], ["Si", 0.3333, 0.3333, 0.1081], ["Si", 0.5, 0.6667, 0.1081], ["Si", 0.5, 0.1667, 0.1081], ["Si", 0.6667, 0.5, 0.1081], ["Si", 0.8333, 0.8333, 0.1081], ["Si", 0.6667, 1.0, 0.1081], ["Si", 0.8333, 0.3333, 0.1081], ["Si", 0.0, 0.6667, 0.1081], ["Si", 0.0, 0.1667, 0.1081], ["C", 0.1667, 0.6667, 0.1216], ["C", 0.3333, 0.0, 0.1216], ["C", 0.1667, 0.1667, 0.1216], ["C", 0.3333, 0.5, 0.1216], ["C", 0.5, 0.8333, 0.1216], ["C", 0.5, 0.3333, 0.1216], ["C", 0.6667, 0.6667, 0.1216], ["C", 0.8333, 0.0, 0.1216], ["C", 0.6667, 0.1667, 0.1216], ["C", 0.8333, 0.5, 0.1216], ["C", 0.0, 0.8333, 0.1216], ["C", 0.0, 0.3333, 0.1216], ["Si", 0.1667, 0.6667, 0.1621], ["Si", 0.3333, 0.0, 0.1621], ["Si", 0.1667, 0.1667, 0.1621], ["Si", 0.3333, 0.5, 0.1621], ["Si", 0.5, 0.8333, 0.1621], ["Si", 0.5, 0.3333, 0.1621], ["Si", 0.6667, 0.6667, 0.1621], ["Si", 0.8333, 0.0, 0.1621], ["Si", 0.6667, 0.1667, 0.1621], ["Si", 0.8333, 0.5, 0.1621], ["Si", 0.0, 0.8333, 0.1621], ["Si", 0.0, 0.3333, 0.1621], ["C", 1.0, 0.5, 0.1755], ["C", 0.1667, 0.8333, 0.1755], ["C", 0.0, 0.0, 0.1755], ["C", 0.1667, 0.3333, 0.1755], ["C", 0.3333, 0.6667, 0.1755], ["C", 0.3333, 0.1667, 0.1755], ["C", 0.5, 0.5, 0.1755], ["C", 0.6667, 0.8333, 0.1755], ["C", 0.5, 1.0, 0.1755], ["C", 0.6667, 0.3333, 0.1755], ["C", 0.8333, 0.6667, 0.1755], ["C", 0.8333, 0.1667, 0.1755], ["Si", 1.0, 0.5, 0.2161], ["Si", 0.1667, 0.8333, 0.2161], ["Si", 0.0, 0.0, 0.2161], ["Si", 0.1667, 0.3333, 0.2161], ["Si", 0.3333, 0.6667, 0.2161], ["Si", 0.3333, 0.1667, 0.2161], ["Si", 0.5, 0.5, 0.2161], ["Si", 0.6667, 0.8333, 0.2161], ["Si", 0.5, 1.0, 0.2161], ["Si", 0.6667, 0.3333, 0.2161], ["Si", 0.8333, 0.6667, 0.2161], ["Si", 0.8333, 0.1667, 0.2161], ["C", 0.1667, 0.6667, 0.2297], ["C", 0.3333, 0.0, 0.2297], ["C", 0.1667, 0.1667, 0.2297], ["C", 0.3333, 0.5, 0.2297], ["C", 0.5, 0.8333, 0.2297], ["C", 0.5, 0.3333, 0.2297], ["C", 0.6667, 0.6667, 0.2297], ["C", 0.8333, 0.0, 0.2297], ["C", 0.6667, 0.1667, 0.2297], ["C", 0.8333, 0.5, 0.2297], ["C", 0.0, 0.8333, 0.2297], ["C", 0.0, 0.3333, 0.2297], ["H", 0.1667, 0.6667, 0.2526], ["H", 0.3333, 0.0, 0.2526], ["H", 0.1667, 0.1667, 0.2526], ["H", 0.3333, 0.5, 0.2526], ["H", 0.5, 0.8333, 0.2526], ["H", 0.5, 0.3333, 0.2526], ["H", 0.6667, 0.6667, 0.2526], ["H", 0.8333, 0.0, 0.2526], ["H", 0.6667, 0.1667, 0.2526], ["H", 0.8333, 0.5, 0.2526], ["H", 0.0, 0.8333, 0.2526], ["H", 0.0, 0.3333, 0.2526], ["O", 0.8541, 0.6513, 0.8692], ["O", 0.1511, 0.3492, 0.9655], ["O", 0.0158, 0.9007, 0.7987], ["O", 0.1041, 0.4518, 0.8572], ["O", 0.7426, 0.6786, 0.6666], ["O", 0.8482, 0.5308, 0.6577], ["O", 0.4788, 0.0905, 0.9161], ["Al", 0.6071, 0.6952, 0.6454], ["Al", 0.9121, 0.0308, 0.8915], ["O", 0.6843, 0.51, 0.756], ["Al", 0.729, 0.4667, 0.8725], ["O", 0.5215, 0.5591, 0.8019], ["Al", 0.0291, 0.8453, 0.9465], ["O", 0.9522, 0.2095, 0.8792], ["O", 0.456, 0.6537, 0.6663], ["O", 0.9953, 0.0149, 0.6219], ["Al", 0.426, 0.932, 0.892], ["O", 0.0896, 0.2309, 0.7696], ["O", 0.5583, 0.9388, 0.8712], ["B", 0.6722, 0.2139, 0.8428], ["B", 0.0392, 0.2533, 0.7923], ["Al", 0.6278, 0.6149, 0.773], ["B", 0.5653, 0.9749, 0.7269], ["B", 0.0758, 0.3406, 0.6854], ["O", 0.6714, 0.8379, 0.6227], ["O", 0.1019, 0.441, 0.9231], ["O", 0.3642, 0.3146, 0.8162], ["B", 0.9132, 0.9015, 0.7112], ["O", 0.2463, 0.0183, 0.8202], ["O", 0.1939, 0.8277, 0.7271], ["O", 0.7048, 0.3627, 0.6224], ["O", 0.0158, 0.9192, 0.6931], ["O", 0.805, 0.5862, 0.7107], ["O", 0.1691, 0.8162, 0.6231], ["Al", 0.0814, 0.18, 0.7336], ["B", 0.2351, 0.4621, 0.853], ["Al", 0.7777, 0.5617, 0.9348], ["B", 0.9234, 0.7571, 0.888], ["Al", 0.1103, 0.3304, 0.8976], ["O", 0.8139, 0.9865, 0.9233], ["O", 0.7222, 0.4127, 0.9097], ["O", 0.2817, 0.0297, 0.6827], ["B", 0.5005, 0.4144, 0.6849], ["O", 0.1842, 0.4679, 0.6731], ["O", 0.3141, 0.5013, 0.8288], ["Al", 0.7379, 0.8774, 0.7451], ["B", 0.8401, 0.4512, 0.6338], ["O", 0.4583, 0.6582, 0.9264], ["Al", 0.3142, 0.8096, 0.6386], ["O", 0.8699, 0.6776, 0.9656], ["O", 0.1106, 0.1751, 0.9122], ["O", 0.4975, 0.5364, 0.6224], ["O", 0.1989, 0.1301, 0.7198], ["Al", 0.396, 0.3403, 0.8834], ["B", 0.8163, 0.6322, 0.6491], ["Al", 0.0687, 0.1657, 0.6423], ["O", 0.5671, 0.5343, 0.7014], ["O", 0.9949, 0.9086, 0.8824], ["O", 0.4855, 0.5226, 0.9653], ["O", 0.6891, 0.0112, 0.7396], ["B", 0.4424, 0.703, 0.7363], ["O", 0.3283, 0.1502, 0.9655], ["O", 0.0174, 0.9872, 0.9648], ["O", 0.9675, 0.4766, 0.6218], ["B", 0.9342, 0.8293, 0.776], ["O", 0.1859, 0.3343, 0.623], ["Al", 0.3786, 0.1801, 0.834], ["O", 0.4685, 0.9606, 0.6243], ["O", 0.9349, 0.7231, 0.9168], ["O", 0.9814, 0.2728, 0.8136], ["B", 0.689, 0.9929, 0.8597], ["O", 0.7274, 0.3495, 0.7271], ["Al", 0.3184, 0.634, 0.6901], ["O", 0.9763, 0.2375, 0.664], ["B", 0.405, 0.456, 0.8161], ["B", 0.1592, 0.0525, 0.6937], ["Al", 0.6484, 0.2431, 0.6978], ["O", 0.5401, 0.1758, 0.8357], ["O", 0.9231, 0.0017, 0.732], ["O", 0.6452, 0.6032, 0.926], ["O", 0.0136, 0.4793, 0.9659], ["O", 0.5572, 0.7158, 0.7516], ["O", 0.2806, 0.4156, 0.8777], ["B", 0.78, 0.9957, 0.9502], ["B", 0.8373, 0.2056, 0.6529], ["O", 0.3312, 0.5852, 0.7251], ["B", 0.0885, 0.4227, 0.9514], ["O", 0.5533, 0.415, 0.8646], ["O", 0.1744, 0.8399, 0.9661], ["O", 0.7452, 0.2185, 0.6698], ["O", 0.164, 0.1483, 0.6696], ["Al", 0.3268, 0.9172, 0.7025], ["O", 0.0606, 0.3032, 0.7124], ["O", 0.3464, 0.1719, 0.624], ["O", 0.827, 0.1291, 0.9646], ["O", 0.3621, 0.8176, 0.9242], ["O", 0.8271, 0.6749, 0.6214], ["O", 0.5273, 0.2973, 0.6822], ["O", 0.4508, 0.8325, 0.7261], ["O", 0.988, 0.7926, 0.7529], ["O", 0.388, 0.3841, 0.6666], ["Al", 0.3278, 0.4917, 0.6441], ["O", 0.3096, 0.646, 0.6226], ["O", 0.3047, 0.7833, 0.6763], ["O", 0.7843, 0.9491, 0.8633], ["O", 0.2959, 0.1631, 0.8687], ["O", 0.3289, 0.6784, 0.9659], ["O", 0.4078, 0.3005, 0.9199], ["O", 0.2199, 0.9099, 0.7749], ["Al", 0.3495, 0.1927, 0.6607], ["O", 0.7897, 0.7986, 0.7742], ["B", 0.5326, 0.5974, 0.9394], ["Al", 0.928, 0.297, 0.8497], ["Al", 0.2328, 0.1657, 0.9356], ["B", 0.7396, 0.4811, 0.7323], ["O", 0.4849, 0.0021, 0.9672], ["Al", 0.1903, 0.9883, 0.8835], ["B", 0.7202, 0.6383, 0.6999], ["O", 0.7857, 0.3543, 0.8518], ["O", 0.267, 0.888, 0.8754], ["B", 0.3844, 0.7173, 0.9387], ["O", 0.5238, 0.0574, 0.7103], ["O", 0.1935, 0.984, 0.9237], ["O", 0.6896, 0.8664, 0.9654], ["O", 0.7376, 0.1271, 0.8425], ["Al", 0.3427, 0.9634, 0.9438], ["Al", 0.5615, 0.2732, 0.9281], ["O", 0.827, 0.1631, 0.6248], ["B", 0.165, 0.9444, 0.7987], ["O", 0.66, 0.3583, 0.9617], ["O", 0.7654, 0.7893, 0.7118], ["B", 0.1372, 0.8437, 0.7513]]}, "definitions": "The barrier for holes is the channel's valence edge less the insulator's, and that for electrons is the insulator's conduction edge less the channel's. By our own rule, the glass's valence edge passes over one filled level for every 20 anions, which in oxides usually puts it 0.2 to 0.7 eV under the highest, and with nitrogen can put it further. Its conduction edge passes over up to as many empty levels that are spread over fewer than ten atoms.", "run_times": ["r²SCAN and HSE06 on the channel's crystal (8 atoms): 8 s on 16 vCPUs (Intel Xeon).", "melt, quench and vibrations of the glass with PET-MAD, 6 runs (130 atoms): 977 to 2,703 s each on 4 vCPUs (AMD EPYC, Intel Xeon).", "r²SCAN relaxation of the glass in the DFT code, 6 runs (130 atoms): 220 to 573 s each on 16 vCPUs (AMD EPYC, Intel Xeon).", "levels of the glass in the DFT code, once with HSE06 and twice with dielectric-dependent PBE0, 6 runs (130 atoms): 246 to 554 s each on 16 vCPUs (AMD EPYC, Intel Xeon).", "melt and quench of the insulator on the channel with PET-MAD, 10 runs (300 atoms): 1,374 to 2,639 s each on 16 vCPUs (AMD EPYC, Intel Xeon).", "r²SCAN relaxation of the stack in the DFT code, 10 runs (396 atoms): 157 to 481 s each on 16 vCPUs (AMD EPYC, Intel Xeon)."]}